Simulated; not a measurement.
{"formula": "HfCuAl", "space_group": "Imma", "property": "Bader charges", "method": {"name": "r²SCAN, with Bader's analysis of the density", "program": "our DFT code", "known_error": "In our tests on over 100 crystals, our DFT code's and VASP's mean charges of an element differed by 0.01 e in the median, and by about 0.3 e at most, in perchlorates, where our DFT code's match a calculation with all the electrons."}, "notes": ["A Bader charge is not an oxidation state: in a salt it's usually smaller, and in an alloy it also counts how the atoms share the space.", "Our own script averages the atoms' charges, and gives any maximum of the density on a bond between two like atoms of a non-metal or metalloid to those atoms.", "Electrons between the atoms, as in an electride, count as an atom's unless the density has a maximum there.", "The values leave out spin–orbit coupling.", "The remaining notes are on the crystal's structure and ground state.", "r²SCAN can give a metal moments that are too large, or that the real one lacks, and can choose the wrong order."], "values": {"mean_charges_e": {"Hf": 1.09, "Cu": -1.36, "Al": 0.27}, "mean_basin_volumes_Å3": {"Hf": 16.3, "Cu": 17.8, "Al": 13.2}}, "structure": {"cell": {"a": 5.102, "b": 5.198, "c": 7.147}, "sites": [["Hf", "4e", 0, 0.25, 0.625], ["Cu", "4c", 0.25, 0.25, 0.25], ["Al", "4a", 0, 0, 0]], "relaxed_in": "r²SCAN", "starting_structure": "a guess, made by putting other elements into another crystal's structure, and relaxing or resizing it with learned potentials"}, "ground_state": {"method": "r²SCAN", "program": "our DFT code", "energy_above_hull_meV_per_atom": 38, "magnetic_order": "ferromagnetic"}, "notes_on_the_results": {"notes": ["The remaining notes are on the crystal's structure and ground state.", "The crystal lies 38 meV per atom above another structure of this formula, one from Alexandria in space group P-62m."]}, "run_times": {"this_property": ["Our DFT code, r²SCAN single point with Bader charges (6 atoms, 1,024 k-points, spin-polarised): 38 s on 16 vCPUs (AMD EPYC)."]}}